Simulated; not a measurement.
{"formula": "MnSn2Br6", "space_group": "C2/m", "property": "relaxed structure and formation energy", "method": {"name": "r²SCAN+U+rVV10 (U = 1.7 eV on Mn)", "program": "dft", "known_error": "On oxides and halides with a U in our tests, it missed measured formation enthalpies by 0.03 eV per atom and volumes by 2% on average. Its competing phases and elements may have used any of our builds. Put on one zero, their energies agreed within 0.13 meV per atom in nine of ten, but about one magnetic run in fifty ended in another state."}, "notes": ["A learned potential took the relaxation's first steps, and DFT finished it. No distortion of lower symmetry was looked for, except any that an order of spins or orbitals brings, so the crystal may be unstable against one.", "The values with spin–orbit coupling rest on a further run, with no atom moved and the spins started along c. All the others leave it out.", "The hull is built from a list of measured and predicted phases of these elements, in the same method. Most of those were relaxed by a learned potential and then loosely by DFT, which in a few left the potential's cell as it was.", "The energies of the metals with a U, and of O₂, F₂ and Cl₂, each have a shift that is fitted to measured formation enthalpies.", "A label such as Br1 counts that element's sites, in the structure's order.", "Our list of phases has no other structure of this formula, so none was compared.", "Its gap is called direct or indirect in the zone of the magnetic cell, which is twice as large as the crystal's primitive cell and folds its bands.", "In our tests on five chlorides and bromides, the gap in r²SCAN with a U was up to 1.5 eV too narrow.", "r²SCAN+U+rVV10 can choose the wrong magnetic order, or give one to a crystal that really has none."], "caution": "Some of these results are doubtful; see the notes after them.", "structure": {"cell": {"a": 14.825, "b": 4.095, "c": 8.746, "beta": 88.59}, "sites": [["Mn", "2a", 0, 0, 0], ["Sn", "4i", 0.3817, 0, 0.6286], ["Br", "4i", -0.0354, 0, 0.2959], ["Br", "4i", 0.2472, 0, 0.3183], ["Br", "4i", 0.3793, 0, 0.9526]], "relaxed_in": "r²SCAN+U+rVV10 (U = 1.7 eV on Mn)", "before_relaxation": {"source": "a calculated one from the Alexandria database", "space_group": "C2/m", "cell": {"a": 16.209, "b": 4.182, "c": 9.701, "beta": 101.11}, "sites": [["Mn", "2a", 0, 0, 0], ["Sn", "4i", 0.3538, 0, 0.6662], ["Br", "4i", 0.004, 0, 0.2701], ["Br", "4i", 0.2702, 0, 0.3219], ["Br", "4i", 0.3831, 0, 0.965]]}}, "values": {"formation_energy_eV_per_atom": -0.963, "energy_above_hull_meV_per_atom": 12, "band_gap_eV": 2.82, "gap_is_direct": false, "least_direct_gap_eV": 2.85, "density_g_per_cm3": 4.83, "volume_Å3_per_atom": 29.49, "magnetic_order": "antiferromagnetic", "kind_of_order_is_decided_in_this_method": true, "net_moment_μB_per_formula_unit": 0.0, "formation_energy_with_spin_orbit_eV_per_atom": -0.954, "band_gap_with_spin_orbit_eV": 2.75, "dimensions_of_bonding": 1, "is_polar": false, "nearest_neighbours_Å": {"Mn–Br": 2.63, "Sn–Br": 2.83}, "neighbours": {"Mn": "6 Br (2 at 2.63 and 4 at 2.76 Å) [MnBr₆ octahedron, angles 84 to 96°]", "Sn": "6 Br (3 at 2.83, 2 at 3.14 and 1 at 3.41 Å) [2 more Br at 3.74 Å]", "Br1": "1 Mn at 2.63 Å and 2 Sn at 3.14 Å", "Br2": "3 Sn (2 at 2.83 and 1 at 3.41 Å, the nearest two 93° apart)", "Br3": "2 Mn at 2.76 Å and 1 Sn at 2.83 Å"}, "lowest_mixture_of_other_formulas": [{"formula": "SnBr2", "space_group": "Pnma", "share_of_atoms": 0.667, "formation_energy_eV_per_atom": -0.832, "structure_is_from": "the Materials Project"}, {"formula": "MnBr2", "space_group": "P-3m1", "share_of_atoms": 0.333, "formation_energy_eV_per_atom": -1.259, "structure_is_from": "the Materials Project"}], "energy_above_that_mixture_meV_per_atom": 12}, "notes_on_the_results": {"notes": ["The lowest orders that were compared lie within 1 meV per magnetic atom of each other, so in this method the crystal would order only below about 10 K, if at all, unless other pairs of spins couple more strongly.", "The crystal's relaxation moved far from the starting structure.", "Through its 6 Br, Mn shares edges with 2 Mn and 4 Sn. Through its 6 Br, Sn shares edges with 2 Mn and 4 Sn.", "The strongest bonds, judged by their lengths, form chains, and the shortest contact between those is Sn–Br at 3.41 Å.", "The formation energy is relative to Mn's fitted energy, grey Sn and solid Br₂.", "Occupations of the d shells' natural orbitals, out of 1 for each spin, with U = 1.7 eV on Mn: Mn, majority 1.00 × 4, 0.99 and minority 0.11, 0.09, 0.03, 0.02 × 2."]}, "run_times": {"relaxation_and_ground_state": ["The learned potential PET-OMat, first guess at the structure, which DFT may not use (9 atoms): 14 s on 4 vCPUs (Intel Xeon).", "r²SCAN+U+rVV10 single point, 3 runs (9 atoms, spin-polarised): from 11 s (48 k-points, light settings) to 15 s (36 k-points) on 4 vCPUs (AMD EPYC), summing to 39 s.", "r²SCAN+U+rVV10 single point, 11 runs (spin-polarised, light settings): from 6 s (18 atoms, 20 k-points) to 14 s (18 atoms, 60 k-points) on 16 vCPUs (AMD EPYC), summing to 95 s.", "r²SCAN+U+rVV10 relaxation, 4 runs (spin-polarised): from 14 s (9 atoms, 162 k-points, 2 steps) to 21 s (9 atoms, 36 k-points, 13 steps) on 16 vCPUs (AMD EPYC), summing to 70 s.", "r²SCAN+U+rVV10 single point with band energies, 4 runs (18 atoms, spin-polarised): from 10 s (81 k-points, bands at 10 k-points) to 29 s (81 k-points, bands at 64 k-points) on 16 vCPUs (AMD EPYC), summing to 61 s.", "r²SCAN+U+rVV10+SOC single point with band energies (18 atoms, 12 k-points, bands at 13 k-points): 33 s on 16 vCPUs (AMD EPYC).", "Together these used 73 vCPU-minutes."]}}